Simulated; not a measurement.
{"film": "amorphous In–Ga–Zn oxide (In:Ga:Zn = 2:2:1)", "defect": "one added H", "method": "Plane-wave PAW DFT in VASP 6.6.1, with the potentials In_d, Ga_d_GW, Zn, O and H, at 450 eV, in a periodic amorphous cell of about 72 metal atoms, made self-consistent at the one k-point (¼, ¼, ¼). Each run begins with a rough one in PBEsol, which in a charged cell gives a BRMIX warning, as it starts from neutral atoms. Every run is a single point at a structure that r²SCAN relaxed in our DFT code, in a cell that a learned potential had quenched. A defect's structure is a minimum from a search about one site. It needn't be the lowest there, nor its charge the stable one. The cell has one defect for about 100 O, and a uniform background cancels any charge. Its O are matched to the perfect film's by the least movement, which also names any vacant site, and a distance from the defect is from the nearest of that site and its H. r²SCAN and LAK are meta-GGAs, and HSE06 is a screened hybrid. A quadrupole coupling, as NMR sees it, is C_Q = eQV_zz/h, where V_zz is the largest principal value in size of the electric field gradient at the nucleus, with the atoms at rest and no spin. η is that tensor's asymmetry, from 0 to 1, and near 1 the sign of C_Q means little. Q is 2.85783 for ²H, −25.58 for ¹⁷O, 772 for ¹¹⁵In, 107 for ⁷¹Ga and 122 for ⁶⁷Zn, in mb (Pyykkö, Mol. Phys. 116, 1328, 2018), the last good to 8%. The cores are frozen, so their polarisation is left out. The atoms described are any H, any hydroxyl's O, the nearest metal to any H on metal and, where electrons are trapped, the nearby metal or pair of metals whose spheres gain most s electrons in r²SCAN. Beside an H, those must also match the metals that hold the electrons in our DFT code. If that leaves no O or no metal, the most changed one is added, which is that within 4 Å whose 1s level the defect moves most, up or down. In, Ga and Zn count as bonded to O within 2.65, 2.35 and 2.5 Å, and to H within 2.45, 2.2 and 2.25, and H to O within 1.3.", "film's_making": "The film is modelled by 8 cubic, periodic and stoichiometric cells of 168 atoms, with no surface and no hydrogen of their own. A learned potential cooled each from a melt, at 10 K/ps from 1,900 to 700 K, at no pressure. r²SCAN relaxed the cells to zero pressure, though a cube keeps a shear stress of about 1 GPa, and aged them: it put a vacancy (neutral, and +2) or a proton at each O, or a hydride beside each metal atom, relaxed, undid that and relaxed again, and kept any form that was over 0.04 eV lower with no O–O or metal–metal bond. A wider search can still find lower ones. A sputtered or ALD film isn't made so, and its structure may differ.", "known_errors": "Against PySCF's r²SCAN with all electrons in 11 small molecules, the gradients at In, Ga and Zn were on average 10 to 12% too small with the usual potentials, and 2 to 4% with semicore ones, which free the next s and p shells. With either they were about 4% too small at O, and 3% too large at H. In four cells of amorphous InGaZnO₄, semicore potentials raised In's by 10%, Ga's by 9% and Zn's by 4%. No value here is corrected for that. In five defects' cells with the usual potentials, a cutoff of 600 eV or four k-points moved an element's in r²SCAN by under 1% on average. No larger cell was tried, and no second code has repeated a film.", "lab_check": "Against seven measured couplings of Zn, Ga and O in crystalline oxides and hydroxides, r²SCAN's median miss was 20%, which misses our bar of 15%, LAK's 20% and HSE06's 18%. r²SCAN's were 20 to 26% too small at three Ga, 43% at the one Zn, and up to 17% too large at three O. With semicore potentials, which we tried afterwards, its median miss was 18%. We found none at In or H, or in a film.", "series": "Quadrupole couplings: added H atoms in amorphous In–Ga–Zn oxide (In:Ga:Zn = 2:2:1)", "cell": {"name": "cell 5, site 118", "atoms_with_no_defect": "In28 Ga28 Zn14 O98", "side_Å": 12.82, "film's_density_g/cm³": 5.88}, "charge": "+1", "hydrogen_is": "a hydroxyl", "atoms_within_4_Å_of_the_defect_or_described_below,_by_their_numbers_in_this_cell,_xyz_in_Å": "H 168: 0.00 0.00 0.00; O 76: -0.10 -0.94 -0.22; O 95: -0.89 1.98 -0.87; O 118: 1.42 1.67 0.88; Ga 52: -0.49 0.81 -2.34; O 80: 1.32 0.91 -2.06; In 5: -0.58 -1.96 1.82; O 126: -1.83 1.03 1.76; Ga 29: -1.56 -1.99 -1.26; Zn 66: 2.32 0.09 1.63; O 89: 0.83 -0.71 2.62; In 12: 1.57 -2.31 -0.80; Ga 47: 1.82 2.18 -0.82; O 130: 2.88 -0.90 0.04; O 147: -1.64 -0.67 -2.60; Ga 44: -1.78 2.60 0.63; O 98: -2.12 -2.43 0.46; O 120: 0.94 -3.31 1.12; O 90: -0.27 -3.34 -1.50; Ga 41: 1.22 2.89 2.25; Zn 62: 2.78 -0.01 -2.85", "nuclei": [{"nucleus": "²H of atom 168", "is": "a hydroxyl's H", "neighbours_(and_how_many_O_each_metal_has)": "nearest O at 0.973 and 2.33 Å; its O has Ga at 2.08 Å (5 O), In at 2.23 Å (6 O), In at 2.33 Å (5 O)", "C_Q_MHz": {"r²SCAN": 0.272, "LAK": 0.272, "HSE06": 0.273}, "η": {"r²SCAN": 0.03, "LAK": 0.04, "HSE06": 0.03}}, {"nucleus": "¹⁷O of atom 76", "is": "a hydroxyl's O", "neighbours_(and_how_many_O_each_metal_has)": "Ga at 2.08 Å (5 O), In at 2.23 Å (6 O), In at 2.33 Å (5 O); H at 0.973 Å", "from_the_defect_Å": 0.97, "in_the_perfect_film": "Ga at 1.95 Å (5 O), Ga at 2.01 Å (5 O), In at 2.18 Å (6 O), In at 2.42 Å (5 O)", "moved_from_there_Å": 0.36, "in_the_perfect_film_in_r²SCAN": {"C_Q_MHz": -2.05, "η": 0.46}, "C_Q_MHz": {"r²SCAN": -6.57, "LAK": -6.78, "HSE06": -6.58}, "η": {"r²SCAN": 0.16, "LAK": 0.14, "HSE06": 0.16}}, {"nucleus": "⁷¹Ga of atom 29", "is": "the most changed metal within 4 Å", "neighbours": "O at 1.86, 1.88, 1.89, 2.02 and 2.08 Å; nearest metal Ga at 3.03 Å", "from_the_defect_Å": 2.83, "in_the_perfect_film": "O at 1.88, 1.89, 1.91, 1.95 and 2.02 Å; nearest metal Ga at 2.91 Å", "moved_from_there_Å": 0.09, "in_the_perfect_film_in_r²SCAN": {"C_Q_MHz": -10.8, "η": 0.6}, "C_Q_MHz": {"r²SCAN": -19.6, "LAK": -19.8, "HSE06": -20.2}, "η": {"r²SCAN": 0.85, "LAK": 0.88, "HSE06": 0.86}}], "other_atoms_within_4_Å": {"columns": "the atom (and its neighbours), its distance from the defect in Å, C_Q in MHz in the perfect film in r²SCAN, the same here in r²SCAN, LAK and HSE06, and η here in r²SCAN", "rows": ["O 95 (InGa2) 2.33 -4.70 -4.93 -4.70 -5.06 0.92", "O 118 (Ga2Zn) 2.37 5.57 5.00 4.69 5.15 0.40", "Ga 52 (4 O, was 5 O) 2.52 12.2 16.1 16.2 16.6 0.85", "O 80 (Ga2Zn) 2.61 5.81 5.55 5.18 5.76 0.57", "In 5 (5 O) 2.74 -341 264 261 280 0.92", "O 126 (Ga3) 2.74 -2.82 -2.81 -2.66 -2.90 0.66", "Zn 66 (4 O) 2.84 11.4 13.4 13.8 13.9 0.56", "O 89 (InGaZn) 2.84 6.31 6.05 5.63 6.27 0.29", "In 12 (6 O) 2.90 -131 93 92 99 0.56", "Ga 47 (4 O) 2.96 15.2 13.9 14.0 14.3 0.21", "O 130 (InGaZn) 3.02 3.91 3.60 3.37 3.76 0.50", "O 147 (Ga3) 3.14 4.83 5.53 5.23 5.72 0.28", "Ga 44 (5 O) 3.21 -9.0 7.9 8.0 8.3 0.92", "O 98 (InGa2) 3.26 3.72 4.34 4.01 4.53 0.46", "O 120 (In3Zn) 3.62 2.60 -2.57 -2.49 -2.57 0.55", "O 90 (In2GaZn) 3.67 2.35 2.88 2.78 2.97 0.79", "Ga 41 (5 O) 3.86 3.3 -4.1 -4.0 -4.2 0.71", "Zn 62 (4 O) 3.98 -13.8 -14.6 -14.8 -15.2 0.69"]}, "run_times": ["r²SCAN ground state, with core levels and field gradients, in VASP, 2 runs (168 to 169 atoms): 591 to 773 s each on 16 vCPUs (AMD EPYC, Intel Xeon).", "LAK ground state, with core levels and field gradients, in VASP (169 atoms): 670 s on 16 vCPUs (Intel Xeon).", "HSE06 ground state, with core levels and field gradients, in VASP (169 atoms): 3,698 s on 16 vCPUs (AMD EPYC)."]}